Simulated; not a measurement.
{"formula": "CrNi4", "space_group": "Immm", "property": "magnetic ground state among collinear orders", "method": {"name": "r²SCAN", "program": "dft", "known_error": "On metals of V to Ni other than oxides and halides in our tests, it told rightly whether a magnet has a net moment or is an antiferromagnet in 82 of 96, made strong magnets' net moments 14% too large on average, and gave moments to 13 of 22 that have no magnetic order. Its competing phases and elements may have used any of our builds. Put on one zero, their energies agreed within 0.13 meV per atom in nine of ten, but about one magnetic run in fifty ended in another state."}, "notes": ["The moments are spins alone, and a site's is that within a sphere whose radius is about 0.4 of its atom's shortest bond.", "A label such as Ni1 counts that element's sites, in the structure's order.", "Moments that are too large can reverse the polarisation's sign, as they do in iron.", "r²SCAN puts the magnetic metals Cr, Fe and Co too low in energy beside many of their compounds, so one that has been made can seem unstable, most of all where that element is among its competing phases.", "In our tests r²SCAN made most magnetic metals' net moments too large, a few by over half. A weak moment can be several times too large, and even a large one may not be real."], "caution": "Some of these results are doubtful; see the notes after them.", "values": {"magnetic_order": "ferrimagnetic", "kind_of_order_is_decided_in_this_method": true, "net_moment_μB_per_formula_unit": 2.2, "magnetisation_T": 0.47, "site_moments_μB": {"Cr": [2.51, -2.56], "Ni1": [0.73, 0.69], "Ni2": 0.52}, "spin_polarisation_at_fermi_level_percent": -50, "list_of_orders": [{"order": "the ground state's order (spins opposed in all of the Cr–Cr pairs at 2.55 Å and none at 3.43 Å)", "energy_meV_per_magnetic_atom": -47}, {"order": "spins opposed in all of the Cr–Cr pairs at 2.55 Å and all at 3.43 Å", "energy_meV_per_magnetic_atom": -27}, {"order": "spins opposed in all of the Cr–Cr pairs at 2.55 Å and half at 3.43 Å", "energy_meV_per_magnetic_atom": -22}, {"order": "spins opposed in half of the Cr–Cr pairs at 2.55 Å and all at 3.43 Å", "energy_meV_per_magnetic_atom": -18.7}, {"order": "parallel spins", "energy_meV_per_magnetic_atom": 0}]}, "structure": {"cell": {"a": 2.48, "b": 3.55, "c": 12.451}, "sites": [["Cr", "2a", 0, 0, 0], ["Ni", "4i", 0, 0, 0.2019], ["Ni", "4i", 0, 0, 0.3973]], "relaxed_in": "r²SCAN", "starting_structure": "a calculated one from the Alexandria database"}, "ground_state": {"method": "r²SCAN", "program": "dft", "energy_above_hull_meV_per_atom": 36}, "notes_on_the_results": {"notes": ["By their coarse meshes of k-points, the list's energies can be several meV off.", "The polarisation is averaged over about 0.1 eV, and is negative since it favours the minority spin.", "Spins are parallel out to 2.43 Å, and opposed in all of the Cr–Cr pairs at 2.48 Å and in none of the Ni2–Ni2 pairs at 2.48 Å.", "This is the lowest state found from ten collinear starts. The list's distances and energies, per Cr or Ni atom, are from rougher runs with fewer k-points, on the structure relaxed from parallel spins. With the two compared states relaxed and with the full k-points, this state lies 55 meV per Cr or Ni atom below parallel spins. The list leaves out further states.", "In its magnetic order, a distortion shifts atoms by up to 0.01 Å, which is averaged out in the structure that is given."]}}